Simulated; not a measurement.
{"formula": "Rb4CrSe4", "space_group": "P4_2/nmc", "property": "magnetic ground state among collinear orders", "method": {"name": "r²SCAN+rVV10", "program": "dft", "known_error": "On insulators without a U in our tests, it told rightly whether a magnet has a net moment or is an antiferromagnet in 124 of 135, missed measured ordered moments by 0.4 μB on average, and gave an order to 9 of 22 that really have none. Its competing phases and elements may have used any of our builds. Put on one zero, their energies agreed within 0.13 meV per atom in nine of ten, but about one magnetic run in fifty ended in another state."}, "notes": ["The moments are spins alone, and a site's is that within a sphere whose radius is about 0.4 of its atom's shortest bond.", "Without a U, the gap in r²SCAN+rVV10 of a compound with moments on an open d shell can be several times too narrow."], "caution": "Some of these results are doubtful; see the notes after them.", "values": {"magnetic_order": "ferromagnetic", "kind_of_order_is_decided_in_this_method": false, "net_moment_μB_per_formula_unit": 2.0, "magnetisation_T": 0.073, "site_moments_μB": {"Cr": 2.04, "Se": -0.05}, "list_of_orders": [{"order": "parallel spins", "energy_meV_per_magnetic_atom": 0}, {"order": "spins opposed in all of the Cr–Cr pairs at 7.15 Å and half at 7.56 Å", "energy_meV_per_magnetic_atom": 0.5}, {"order": "spins opposed in none of the Cr–Cr pairs at 7.15 Å and half at 7.56 Å", "energy_meV_per_magnetic_atom": 0.6}, {"order": "spins opposed in none of the Cr–Cr pairs at 7.15 Å and all at 7.56 Å", "energy_meV_per_magnetic_atom": 1.2}]}, "structure": {"origin_choice": 2, "cell": {"a": 9.429, "c": 7.146}, "sites": [["Rb", "8g", 0.25, 0.0277, 0.5953], ["Cr", "2a", 0.75, 0.25, 0.75], ["Se", "8g", 0.25, 0.5438, 0.0712]], "relaxed_in": "r²SCAN+rVV10", "starting_structure": "a calculated one from the Alexandria database"}, "ground_state": {"method": "r²SCAN+rVV10", "program": "dft", "energy_above_hull_meV_per_atom": 3}, "notes_on_the_results": {"notes": ["By their coarse meshes of k-points, the list's energies can be several meV off.", "The magnetic order is undecided, since the lowest states are too close to rank with confidence. One of them has opposed spins and no net moment, and the values are for another. The spins lie 7.1 Å or more apart and hardly couple, so they would be paramagnetic at all but the lowest temperatures.", "This is the lowest state found from five collinear starts. The list's distances and energies, per Cr, are from rougher runs with fewer k-points, on the structure relaxed from parallel spins. With the full k-points, and relaxed only where that promised a gain, the best other state lies 0.5 meV per Cr higher. The gap depends on the order: in r²SCAN+rVV10 and on the same k-points, another state, with opposed spins and no net moment, has a gap that is 0.15 eV wider. In the rougher runs, an opposed order at +1.2 meV per Cr has a gap in r²SCAN+rVV10 that is 0.24 eV wider than parallel spins'. The list leaves out the state without moments, which lies at +1422."]}}